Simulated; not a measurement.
{"formula": "VMnB2", "space_group": "Amm2", "property": "magnetic moments under pressure", "method": {"name": "r²SCAN, from cells of slightly less and more volume with the shape and atoms relaxed, at 0 K", "program": "dft", "known_error": "In our tests of r²SCAN on three strongly magnetic metals, the net moment's fall with pressure was within 12% of the measured one in two of them, but three times too small in YFe₂, and in 29 crystals whose d ln m/d ln V was 1 or more, another meta-GGA found no magnetic order in half, and typically differed by a factor of two in the rest."}, "notes": ["The remaining notes are on the crystal's structure and ground state.", "r²SCAN can give a metal moments that are too large, or that the real one lacks, and can choose the wrong order."], "values": {"log_moment_slope_with_log_volume": 2.47, "hydrostatic_bulk_modulus_GPa": 229}, "structure": {"cell": {"a": 2.948, "b": 3.037, "c": 7.857}, "sites": [["V", "2a", 0, 0, 0], ["Mn", "2b", 0.5, 0, 0.2906], ["B", "2a", 0, 0, 0.7102], ["B", "2b", 0.5, 0, 0.582]], "relaxed_in": "r²SCAN", "starting_structure": "a calculated one from the Alexandria database"}, "ground_state": {"method": "r²SCAN", "program": "dft", "energy_above_hull_meV_per_atom": 49, "magnetic_order": "ferromagnetic"}, "notes_on_the_results": {"notes": ["With 2% less and more volume (steps of 0.02 in ln V), and the shape and atoms relaxed, in the same magnetic order, the pressure changes by +4.79 and −4.35 GPa, which is a bulk modulus of 229 GPa. Each 1% of volume changes a by 0.28%, b by 0.37% and c by 0.34%.", "The integral of the spin density's size, which is 0.78 μB per atom, changes by −4.88% when squeezed and by +5.01% when stretched, so d ln m/d ln V is 2.47. The net moment changes by −0.030 and +0.025 μB per formula unit."]}, "run_times": {"this_property": ["r²SCAN relaxation in a fixed cell, 6 runs (4 atoms, 5,760 k-points, spin-polarised): from 11 s (2 steps) to 47 s (4 steps) on 16 vCPUs, summing to 2.3 min."]}}